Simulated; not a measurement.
{"formula": "CuCoF5", "space_group": "C2/c", "property": "magnetic ground state among collinear orders", "method": {"name": "r²SCAN+U (U = 3 eV on Cu and 2.3 eV on Co)", "program": "dft", "known_error": "On oxides and halides with a U in our tests, it told rightly whether a magnet has a net moment or is an antiferromagnet in 158 of 184, missed measured ordered moments by 0.3 μB on average, and gave an order to 10 of 11 that really have none. Its competing phases and elements may have used any of our builds. Put on one zero, their energies agreed within 0.13 meV per atom in nine of ten, but about one magnetic run in fifty ended in another state."}, "notes": ["The moments are spins alone, and a site's is that within a sphere whose radius is about 0.4 of its atom's shortest bond.", "A label such as F2 counts that element's sites, in the structure's order.", "In our tests on five chlorides and bromides, the gap in r²SCAN with a U was up to 1.5 eV too narrow. We have tested no fluoride, whose gap may be several eV too narrow.", "Where Cu is beyond divalent, the gap and the moments can be false: r²SCAN with a U gave both to LaCuO₃, whose films are paramagnetic metals (Wang et al., arXiv:2504.07369, 2025)."], "caution": "Some of these results are doubtful; see the notes after them.", "structure": {"cell": {"a": 6.932, "b": 7.353, "c": 7.446, "beta": 113.34}, "sites": [["Cu", "4a", 0, 0, 0], ["Co", "4b", 0, 0.5, 0], ["F", "4e", 0, 0.4455, 0.25], ["F", "8f", 0.0261, 0.2525, 0.9658], ["F", "8f", 0.1962, 0.0324, 0.3829]], "relaxed_in": "r²SCAN+U (U = 3 eV on Cu and 2.3 eV on Co)", "starting_structure": "a guess, made by putting other elements into another crystal's structure, and relaxing or resizing it with learned potentials"}, "values": {"magnetic_order": "antiferromagnetic", "kind_of_order_is_decided_in_this_method": true, "net_moment_μB_per_formula_unit": 0.0, "site_moments_μB": {"Cu": [0.78, -0.78], "Co": [3.11, -3.11], "F2": [0.09, -0.09], "F3": [0.03, -0.03]}, "list_of_orders": [{"order": "the ground state's order (spins opposed in all of the Co–Cu pairs at 3.46 Å, all at 3.65 Å, all of the Cu–Cu pairs at 3.69 Å, all of the Co–Co pairs at 3.69 Å and all of the Cu–Cu pairs at 6.45 Å)", "energy_meV_per_magnetic_atom": -86}, {"order": "spins opposed in none of the Co–Cu pairs at 3.46 Å, all at 3.65 Å, all of the Cu–Cu pairs at 3.69 Å, all of the Co–Co pairs at 3.69 Å and all of the Cu–Cu pairs at 6.45 Å", "energy_meV_per_magnetic_atom": -78}, {"order": "spins opposed in all of the Co–Cu pairs at 3.46 Å, all at 3.65 Å, half of the Cu–Cu pairs at 3.69 Å, half of the Co–Co pairs at 3.69 Å and half of the Cu–Cu pairs at 6.45 Å", "energy_meV_per_magnetic_atom": -71}, {"order": "Co opposed to Cu (spins opposed in all of the Co–Cu pairs at 3.46 Å, all at 3.65 Å, none of the Cu–Cu pairs at 3.69 Å, none of the Co–Co pairs at 3.69 Å and none of the Cu–Cu pairs at 6.45 Å)", "energy_meV_per_magnetic_atom": -55}, {"order": "parallel spins", "energy_meV_per_magnetic_atom": 0}]}, "ground_state": {"method": "r²SCAN+U", "program": "dft", "energy_above_hull_meV_per_atom": 22}, "notes_on_the_results": {"notes": ["By their coarse meshes of k-points, the list's energies can be several meV off.", "Spins are opposed in all of the Co–Cu pairs at 3.47 Å and in all at 3.68 Å. The spins form alternating (1 1 −1) layers, 2.3 Å apart. The pairs that F bridges at over 140° are Co–F–Cu at 3.68 Å (157°), all opposed; and Co–F–Co at 3.72 Å (156°), all opposed.", "This is the lowest state found from 19 collinear starts. The list's distances and energies, per Cu or Co atom, are from rougher runs with fewer k-points, on the structure relaxed from parallel spins. With the two compared states relaxed and with the full k-points, this state lies 91 meV per Cu or Co atom below parallel spins. The list leaves out further states, from −67 up.", "The electrons with a U may settle in several states, and this is the lowest that a search found in this cell."]}}